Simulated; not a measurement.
{"formula": "Rb2WO4", "space_group": "C2/m", "property": "band gap under pressure", "method": {"name": "r²SCAN, from cells of slightly less and more volume with the shape and atoms relaxed, at 0 K", "program": "dft", "known_error": "In our tests of r²SCAN on nine mostly stiff crystals without moments, the gap's dE/d ln V was on average 1.0 eV from the measured one and its dE/dP 7 meV per GPa, though a soft crystal's error per GPa can be many times that."}, "notes": ["The slopes leave out spin–orbit coupling, which can change them.", "The remaining notes are on the crystal's structure and ground state.", "In a wide-gap oxide of Ti, V, Nb, Ta, Mo or W, the gap in r²SCAN is typically 0 to 15% below the measured edge of absorption, by our tests."], "structure": {"cell": {"a": 12.874, "b": 6.27, "c": 7.874, "beta": 115.82}, "sites": [["Rb", "4i", 0.0104, 0, 0.2368], ["Rb", "4i", 0.3444, 0, 0.2553], ["W", "4i", 0.3257, 0, 0.7774], ["O", "4i", 0.1746, 0, 0.6258], ["O", "4i", 0.4097, 0, 0.6472], ["O", "8j", 0.1421, 0.2681, 0.0782]], "relaxed_in": "r²SCAN", "starting_structure": "a measured one from the Crystallography Open Database"}, "values": {"gap_slope_with_pressure_meV_per_GPa": 104, "gap_slope_with_log_volume_eV": -2.97, "least_direct_gap_slope_with_log_volume_eV": -3.36, "hydrostatic_bulk_modulus_GPa": 28.4}, "ground_state": {"method": "r²SCAN", "program": "dft", "energy_above_hull_meV_per_atom": 0, "band_gap_eV": 5.22, "band_gap_with_spin_orbit_eV": 5.22, "magnetic_order": "none"}, "notes_on_the_results": {"notes": ["With 2% less and more volume (steps of 0.02 in ln V), and the shape and atoms relaxed, the pressure changes by +0.60 and −0.54 GPa, which is a bulk modulus of 28.4 GPa. Each 1% of volume changes a by 0.26%, b by 0.44% and c by 0.42%, and the angles too.", "The r²SCAN gap changes by +60 meV when squeezed and by −59 meV when stretched, so dE/d ln V is −2.97 eV and dE/dP is 104.4 meV per GPa.", "The least direct gap changes by +68 meV when squeezed and by −66 meV when stretched, so its dE/d ln V is −3.36 eV and its dE/dP is 118.0 meV per GPa."]}, "run_times": {"this_property": ["r²SCAN relaxation in a fixed cell, 9 runs (14 atoms, 144 k-points): from 9 s (2 steps) to 19 s (5 steps) on 16 vCPUs (AMD EPYC), summing to 2.1 min.", "r²SCAN single point with band energies, 3 runs (14 atoms, 36 k-points): from 6 s (bands at 47 k-points) to 8 s (bands at 50 k-points) on 16 vCPUs (AMD EPYC), summing to 21 s.", "Together these used 40 vCPU-minutes."]}}